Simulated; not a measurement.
{"formula": "Sr4CaB3N6", "space_group": "Im-3m", "property": "optical response and colour of a metal", "method": {"name": "r²SCAN", "program": "dft", "known_error": "In our tests on 21 metals, its reflectance near 633 nm missed the measured one by 4 percentage points in the median, but by 19 to 28 in copper, TiN and AuAl₂, and in an earlier test by 38 in VN."}, "notes": ["The spectrum is that of independent particles, without local fields or spin–orbit coupling. The free electrons' damping isn't calculated, but taken as 0.1 eV. The transitions between bands are smeared by 0.1 eV, and their lifetimes, which would smooth peaks and dips, are left out.", "A reflectance is a flat surface's at normal incidence, and the colour is that of its mirror reflection in daylight. They and ε are means over polarisations. The film is free-standing and has that mean ε, and the sunlight is AM1.5G. The sphere is far smaller than the wavelength, and a value for a range is a mean over photon energy.", "The lowest plasmon is taken as the first energy at which ε₁ rises through zero with an ε₂ under 2, or under 5 if that zero is sharp. The strongest peak of energy loss can lie far higher."], "structure": {"cell": {"a": 7.599}, "sites": [["Sr", "8c", 0.25, 0.25, 0.25], ["Ca", "2a", 0, 0, 0], ["B", "6b", 0, 0.5, 0.5], ["N", "12e", 0.3219, 0, 0]], "relaxed_in": "r²SCAN", "starting_structure": "a guess, made by putting other elements into another crystal's structure, and relaxing or resizing it with learned potentials"}, "values": {"unscreened_plasma_energy_of_free_electrons_eV": 1.97, "lowest_plasmon_eV": 1.24, "interband_onset_eV": null, "width_of_clear_window_above_plasmon_eV": 0.0, "reflectance_percent": {"450 nm": 11, "550 nm": 9, "633 nm": 5, "650 nm": 5}, "permittivity_at_633_nm": {"ε1": 2.5, "ε2": 0.32}, "interband_ε2": {"0.5 eV": 13, "0.75 eV": 4.3, "1 eV": 1.2, "1.25 eV": 1.4, "1.5 eV": 0.79, "2 eV": 0.23, "3 eV": 0.29, "5 eV": 3.9}, "colour_CIELAB": {"L*": 35, "a*": -7, "b*": -6, "C*": 10}, "sunlight_absorbed_by_an_opaque_piece_percent": 79, "daylight_through_a_10_nm_film_percent": 94, "absorption_of_a_small_sphere_in_water_um2_per_um3": {"400 to 700 nm": 2.7, "700 to 1350 nm": 17}, "mean_interband_ε2_from_800_to_2500_nm": 3.6}, "ground_state": {"method": "r²SCAN", "program": "dft", "energy_above_hull_meV_per_atom": 15, "magnetic_order": "none"}, "notes_on_the_results": {"notes": ["With the transitions between bands, the lowest plasmon lies at 1.24 eV, where the mean ε₁ rises through zero and ε₂, with the free electrons' part, is 1.6.", "Up to 8 eV, the mean ε₂ of the transitions between bands has local peaks of 0.78 at 2.6 eV, 0.63 at 3.4 eV, 6.6 at 4.4 eV and 4.2 at 6.8 eV. It is already over 1 at 0.3 eV, the lowest energy that is looked at, so no onset is given. But it falls under 1 higher up. Counting only energies below 5 eV, it stays there longest from 1.43 eV, and that stretch ends at 4.03 eV. It is over 1 at the plasmon, so no clear window, in which it would stay under 1, opens there.", "Between 0.5 and 5 eV, a small sphere of it in water absorbs with its most prominent peak at 0.99 eV, where its cross-section for each volume is 63 μm² per μm³ and ε is −3.2 + 1.6i. The sphere's plasmon needs ε₁ near −3.5 and a small ε₂.", "The remaining notes are on the crystal's structure and ground state.", "The ground state's Fermi level lies about 1.1 eV above a gap of about 2.6 eV, with 1 electron between them for every 14 atoms."]}, "run_times": {"this_property": ["r²SCAN single point with independent-particle optics (14 atoms, 7×7×7 k-mesh, 92 empty bands): 4.8 min on 4 vCPUs (AMD EPYC)."]}}